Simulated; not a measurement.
{"formula": "Cs2ScF5", "space_group": "P4/mmm", "property": "spin–orbit splittings at the band edges", "method": {"name": "r²SCAN with spin–orbit coupling", "program": "dft", "known_error": "In our tests on 11 semiconductors with no atom heavier than tellurium, r²SCAN's split-off energies were typically 5% under the measured ones (in Carrier and Wei, arXiv:cond-mat/0403409), while its gaps are usually too narrow, and its spin splittings have had only one test against measurement (Sakano et al., arXiv:1205.3005)."}, "notes": ["The bands, and so the gap, were made self-consistent with spin–orbit coupling, with no atom moved.", "The crystal has an inversion, which with time reversal keeps every level twofold, so no band's spins are split.", "The remaining notes are on the crystal's structure and ground state.", "The gap of a halide in r²SCAN is typically 25 to 35% too narrow, by our tests."], "caution": "The crystal's structure or ground state is in some doubt; see the notes after the results.", "structure": {"cell": {"a": 6.68, "c": 4.124}, "sites": [["Cs", "2e", 0, 0.5, 0.5], ["Sc", "1a", 0, 0, 0], ["F", "1b", 0, 0, 0.5], ["F", "4j", 0.2112, 0.2112, 0]], "relaxed_in": "r²SCAN", "starting_structure": "a calculated one, made by putting other elements into a structure from the Materials Project or the Crystallography Open Database and relaxing it with the learned potential PET-OMat"}, "values": {"r²SCAN_gap_without_the_coupling_eV": 7.22, "r²SCAN_gap_with_the_coupling_eV": 7.22, "valence_top_at": "M", "conduction_bottom_at": "Γ", "valence_spin_splitting_meV": 0, "valence_spin_splitting_coefficient_α_eV_Å": 0, "conduction_spin_splitting_meV": 0, "conduction_spin_splitting_coefficient_α_eV_Å": 0}, "ground_state": {"method": "r²SCAN", "program": "dft", "energy_above_hull_meV_per_atom": 19, "magnetic_order": "none"}, "notes_on_the_results": {"notes": ["Without the coupling, the conduction edge at Γ has three levels within 23 meV. With it, the second pair of levels there lies 17 meV higher than the first, and the third 30 meV higher. The closest fit to one threefold level has a split-off energy of 15 meV. That doesn't count as a value, since unrelated levels can fit so small an energy by chance.", "Without the coupling, the valence edge isn't a threefold level that lies clear of the other bands, so it gets no split-off energy.", "The remaining notes are on the crystal's structure and ground state.", "The crystal lies 19 meV per atom above another structure of this formula, one built by analogy with a form of Cs₂BiF₅, in space group Pnma."]}, "run_times": {"this_property": ["r²SCAN+SOC single point with band energies (8 atoms, 48 k-points, with a search for the band edges over many further k-points): 7 s on 16 vCPUs (Intel Xeon)."]}}